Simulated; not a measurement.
{"formula": "Ba4YU3O12", "space_group": "C2/m", "property": "magnetic ground state among collinear orders", "method": {"name": "r²SCAN+U (U = 1 eV on uranium)", "program": "dft", "known_error": "On oxides and halides of Ce and uranium we have tested it on only two measured magnets, which are too few to give its error."}, "notes": ["The moments are spins alone, and a site's is that within a sphere whose radius is about 0.4 of its atom's shortest bond.", "A label such as U2 counts that element's sites, in the structure's order.", "The values with spin–orbit coupling rest on a further run, with no atom moved and the spins started along c. All the others leave it out. A small change in an actinide's spin doesn't show that the coupling matters little.", "The moments on uranium are the spins alone, without the orbital moment, which opposes the spin and is usually as large or larger. The real moments on uranium, and their order, may be quite different, or they may vanish.", "In our tests on UO₂, CeO₂ and CeF₃, the gap in r²SCAN+U was about 1 to 3 eV too narrow (against the measured gaps in Chen and Kaltsoyannis, J. Phys. Chem. C 126, 11426, 2022; Lukens et al., Chemical Science, 2023; and Itoh et al., Journal of Luminescence, 2009).", "With spin–orbit coupling a gap in r²SCAN+U is usually too narrow, so it needn't be nearer the real one than the gap without.", "With a U, an order of the f orbitals can distort a crystal far more than it really does."], "caution": "Some of these results are doubtful; see the notes after them.", "values": {"magnetic_order": "ferromagnetic", "kind_of_order_is_decided_in_this_method": false, "net_moment_μB_per_formula_unit": 5.0, "magnetisation_T": 0.17, "site_moments_μB": {"U2": 1.61, "U1": 0.95, "O3": -0.03, "O1": -0.03, "O4": -0.03}, "with_spin_orbit": {"sizes_of_spin_moments_μB": {"U": {"from": 0.89, "to": 1.5}}, "net_spin_moment_μB_per_formula_unit": 4.73}, "without_it_on_the_same_k_points": {"sizes_of_spin_moments_μB": {"U": {"from": 0.95, "to": 1.61}}, "net_spin_moment_μB_per_formula_unit": 5.0}, "list_of_orders_from_another_structure_or_filling": [{"order": "parallel spins", "energy_meV_per_magnetic_atom": 0}, {"order": "spins opposed in 1/3 of the U–U pairs at 4.42 Å and 2/3 at 6.25 Å", "energy_meV_per_magnetic_atom": 9.0}, {"order": "spins opposed in 1/3 of the U–U pairs at 4.42 Å and half at 6.25 Å", "energy_meV_per_magnetic_atom": 12.2}, {"order": "spins opposed in 2/3 of the U–U pairs at 4.42 Å and 2/3 at 6.25 Å", "energy_meV_per_magnetic_atom": 21}, {"order": "spins opposed in all of the U–U pairs at 4.42 Å and none at 6.25 Å", "energy_meV_per_magnetic_atom": 77}]}, "structure": {"cell": {"a": 8.743, "b": 12.496, "c": 7.605, "beta": 124.75}, "sites": [["Ba", "2a", 0, 0, 0], ["Ba", "2b", 0, 0.5, 0], ["Ba", "4f", 0.25, 0.25, 0.5], ["Y", "2c", 0, 0, 0.5], ["U", "2d", 0, 0.5, 0.5], ["U", "4e", 0.25, 0.25, 0], ["O", "4g", 0, 0.2135, 0], ["O", "4i", 0.2241, 0, 0.4314], ["O", "8j", 0.0783, 0.3778, 0.7382], ["O", "8j", 0.1614, 0.1286, 0.7509]], "relaxed_in": "r²SCAN+U (U = 1 eV on uranium)", "starting_structure": "a calculated one from the Alexandria database"}, "ground_state": {"method": "r²SCAN+U", "program": "dft", "energy_above_hull_meV_per_atom": 17}, "notes_on_the_results": {"notes": ["By their coarse meshes of k-points, the list's energies can be several meV off.", "The runs in the list of orders had another structure, spin state or filling of the orbitals than the ground state, so their energies don't measure the coupling of its spins.", "The crystal's relaxation began in space group Im-3m with 20 atoms in the primitive cell, and didn't keep that symmetry.", "The magnetic order is undecided, since the lowest states are too close to rank with confidence. One of them has opposed spins and no net moment, and the values are for another. The pairs that O bridges at over 140° are U–O–U at 4.37 Å (156°) and 4.42 Å (162°).", "This is the lowest state found from six collinear starts. The list's distances and energies, per U, are from rougher runs with fewer k-points, on the structure to which parallel spins first relaxed. With the two compared states relaxed and with the full k-points, the best other state lies 0.4 meV per U higher. The gap depends on the order: in r²SCAN+U and on the same k-points, another state, with opposed spins and no net moment, has a gap that is 0.08 eV wider. The list leaves out the state without moments, which lies at +579. In the list, the states at 0, +9.0, +12.2 and +77 are metals.", "Parallel spins gain 241 meV per U by a distortion that changes the crystal's symmetry, to which an opposed order led, and the comparison allows for that. Much of that gain may come from another filling of the f orbitals, and not from the atoms' moves.", "The electrons with a U may settle in several states, and this is the lowest that a search found in this cell. The orbitals with a U have less symmetry than the starting structure, and the atoms were free to follow."]}}